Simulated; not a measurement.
{"formula": "MoS2", "space_group": "P6_3/mmc", "property": "point defect", "of": {"defect": "Co on Mo's site"}, "method": {"name": "DD-RSH-CAM supercell at one k-point, with the atoms relaxed from where r²SCAN+rVV10 left them after a search in PBEsol, and corrected for its size, with r²SCAN+rVV10's changes of energy in a larger supercell of 114 atoms", "program": "VASP 6.6.1, with our DFT code for the band gap and the permittivities, and pydefect 0.10.1 for the correction", "known_error": "Only four levels of V to Ni in semiconductors were checked, which were 0.5 eV from measured ones on average and up to 1.2; those tests had no larger supercell and no relaxation in the hybrid. This method failed a later check on 3d metals on a host atom's site, though it would have passed without the cases in Ge. It missed 4 of 13 measured levels, and we allowed at most a fifth. With each missed one put at a band edge, it was off by 27% of the gap on average, and a guess of mid-gap by 28%. That leaves out 32 more, which it hadn't settled or hadn't been run for. Of the 8 in hosts other than Ge it missed 1, and was off by 19%, against that guess's 23%."}, "notes": ["Charges from +1 to −3 were calculated, in a supercell of 54 atoms whose images lie 9.5 Å apart. There, at one mean-value k-point, away from Γ, VASP relaxed 37 defect structures with PBEsol, and then, with r²SCAN+rVV10, the best at each charge that the defect held. A relaxation stops, often at its first step in the second functional, once it is predicted to gain under 4 meV more in the first or 8 meV in the second, and that gain is counted. One that runs out of steps may have up to 50 meV left. The size correction (after Kumagai and Oba) uses a static permittivity of 5.8 to 14.8 by axis.", "Where Co has a partly filled d or f shell, its levels are less sure, since its starting structures and spins come from semilocal functionals, and a hybrid too can misplace such a shell.", "Only the nearest neighbours are listed, so longer bonds may be left out."], "caution": "Some of these results are doubtful; see the notes after them.", "values": {"host_band_gap_eV": 1.47, "stable_charges": [0, -1, -2], "transition_levels": [{"charges": "0/-1", "above_valence_band_eV": 0.36, "below_conduction_band_eV": 1.11}, {"charges": "-1/-2", "above_valence_band_eV": 0.95, "below_conduction_band_eV": 0.52}], "capture_of_a_carrier": {"charge_before": -2, "captures": "hole", "zero_phonon_line_eV": 0.95, "relaxation_energy_eV": 0.03, "mean_phonon_energy_meV": null, "huang_rhys_factor": null, "classical_barrier_to_nonradiative_capture_eV": null, "emission_peak_if_radiative_eV": 0.92, "emission_width_at_300_K_eV": 0.1}}, "structure": {"cell": {"a": 3.173, "c": 12.435}, "sites": [["Mo", "2c", "1/3", "2/3", 0.25], ["S", "4f", "1/3", "2/3", 0.6249]], "relaxed_in": "r²SCAN+rVV10", "starting_structure": "a measured one from the Crystallography Open Database"}, "ground_state": {"method": "r²SCAN+rVV10", "program": "our DFT code", "energy_above_hull_meV_per_atom": 0, "magnetic_order": "none"}, "notes_on_the_results": {"notes": ["VASP then relaxed the perfect cell and five of the defect's structures in DD-RSH-CAM, on the same lattice but without dispersion forces. The perfect cell's atoms moved by up to 0.02 Å, which gained 0.23 eV, and the defect's structures were given the same moves beforehand. The valence-band top is the perfect cell's highest level, moved by r²SCAN's step from its k-point to the true top. The gap of 1.47 eV is DD-RSH-CAM's by our DFT code on r²SCAN's structure, less the 0.01 eV by which relaxing narrowed it at the cell's k-point. DD-RSH-CAM's share of exact exchange falls from 100% at short range to 8% at long range, which is the inverse of the crystal's electronic permittivity, and is half way between at 0.3 Å. Where a band edge is made of d levels whose shell isn't full, DD-RSH-CAM's gap can be far too wide: by 1 to 3 eV in the monoxides from MnO to NiO (Liu et al., 2020, J. Phys.: Condens. Matter 32, 015502). In our tests it is 0.7 eV too wide in TiO₂, whose shell is empty, and in LiCoO₂, whose cobalt has no moment, it is 6.5 eV where HSE06 gives 4.2.", "With r²SCAN+rVV10, VASP also relaxed the states that are stable or nearly so in a larger supercell, of 114 atoms whose images lie 13.8 Å apart, and corrected them likewise. That changed their energies by +0.13 eV at +1, +0.12 eV at 0, +0.09 eV at −1 and −0.06 eV at −2. DD-RSH-CAM wasn't run in that cell, and its energies at those charges are given the same changes. A still larger cell might move a level by up to as much again, either way.", "As the Fermi level rises through the gap, the defect's charge goes from 0 to −1, then −2. (0/−1) lies 0.36 eV above the valence-band top and 1.11 eV below the conduction-band bottom. (−1/−2) lies 0.95 eV above the valence-band top and 0.52 eV below the conduction-band bottom. No positive state was found to be stable in the gap (though the crossing (+1/0) lies only 0.19 eV inside the valence band).", "Counting from the valence-band top, the study from r²SCAN+rVV10's energies, in HSE06's gap of 1.5 eV, has (+1/0) at 0.06 eV; (0/−1) at 0.67 eV; (−1/−2) at 1.00 eV. That puts (+1/0) 1.42 eV, (0/−1) 0.80 eV and (−1/−2) 0.47 eV below HSE06's conduction-band bottom.", "At a charge of −1, with four unpaired electrons and 63% of the atoms' spin on one Co, it has 6 S at 2.42 to 2.48 Å, where Mo had 6 S at 2.39 Å. At a charge of −2, with five unpaired electrons and 55% of the atoms' spin on one Co, it has 6 S at 2.42 to 2.45 Å, where Mo had 6 S at 2.39 Å. At a charge of 0, with three unpaired electrons and 55% of the atoms' spin on one Co, it has 6 S at 2.41 to 2.46 Å, where Mo had 6 S at 2.39 Å.", "The defect's own relaxation in DD-RSH-CAM gained 0.92 eV at +1, 0.74 eV at 0, 0.74 eV at −1, 0.20 eV at −2 and 0.06 eV at −3.", "At a charge of −2 the defect can capture a hole from the valence-band top, which frees 0.95 eV. The atoms then move, by 0.9 amu^½ Å in mass-weighted distance, and give 0.03 eV to phonons, so the emission peaks at 0.92 eV. They relax too little within the cell for the phonons' energy to be told from noise, but by a classical estimate the band is 0.10 eV wide at half its height at 300 K. As it came, that energy is 41 meV, for a Huang–Rhys factor of 0.8, which is only for information. The two states' parabolas cross 6.6 eV up, which is the classical barrier to capture without light. Any error in DD-RSH-CAM's gap passes into these energies. This isn't the light of a transition within Co's own d or f shells, which wasn't calculated. With so little relaxation the barrier can't be told from noise either. This hybrid's light wasn't checked against measurement.", "In r²SCAN another spin lay about as low at a charge of +1 and −1. The hybrid may not have been run with that spin, so such a charge may be more stable than it seems here.", "The functionals r²SCAN+rVV10 and DD-RSH-CAM agree that this defect can turn negative (an acceptor level), but not on whether it can also turn positive (a donor level): in r²SCAN+rVV10 it is stable at a charge of +1, 0, −1 and −2; in DD-RSH-CAM at 0, −1 and −2. A level counts here however deep it is, and needn't dope the crystal. The defect has no settled list of charges in HSE06. Of the levels that can be compared, (0/−1) differs most: r²SCAN+rVV10 and DD-RSH-CAM put it 46% and 24% of the way up their gaps, and differ by 22% of the gap. Levels that aren't settled in HSE06 are left out of this comparison, and the functionals may differ more on those. These results aren't independent: each hybrid starts from r²SCAN+rVV10's structures and spins and tries no other charge, and r²SCAN+rVV10 takes HSE06's band edges.", "Across a series of dopants on Mo's site in this crystal, r²SCAN+rVV10, HSE06 and DD-RSH-CAM agree on the trend of the levels that all three give as values. Among 20 dopants, 224 pairs of those levels have the same charges and lie at least 5% of the gap apart in some functional, and all three put 224 of these pairs in the same order. That leaves out any level that one of them doesn't settle, on which they may agree less. On whether a dopant can turn positive, negative, both or neither anywhere in the gap, they agree for 19 of the 20 whose stable charges all three give.", "The remaining notes are on the crystal's structure and ground state.", "At its size, the gap in r²SCAN+rVV10 is typically 20 to 40% too narrow, by our tests, and can be under half the real one."]}, "run_times": {"this_property": ["Our DFT code, r²SCAN DFPT permittivity and Born charges with their ground state (6 atoms, 243 k-points, further k-points of its own for the field's response): 32 s on 4 vCPUs (Intel Xeon).", "Our DFT code, RPA@r²SCAN dielectric matrix at one q-point with its ground state (6 atoms, 9 k-points, 973 empty bands, 150 eV screening cutoff): 5 s on 16 vCPUs (AMD EPYC).", "Our DFT code, DD-RSH-CAM single point (6 atoms, 243 k-points): 16 s on 16 vCPUs (AMD EPYC).", "Our DFT code, DD-RSH-CAM's screened stand-in single point with band energies (6 atoms, 243 k-points, bands at 4 k-points): 43 s on 16 vCPUs (AMD EPYC).", "Our DFT code, r²SCAN single point, 2 runs (6 atoms): 4 s (98 k-points) and 9 s (432 k-points) on 4 vCPUs (Intel Xeon).", "Our DFT code, r²SCAN single point with band energies, 4 runs (6 atoms): from 7 s (98 k-points, bands at 8 k-points) to 11 s (98 k-points, bands at 79 k-points) on 4 vCPUs (Intel Xeon), summing to 34 s.", "Our DFT code, HSE06 single point with band energies (6 atoms, 243 k-points, bands at 4 k-points): 47 s on 16 vCPUs (Intel Xeon).", "Our DFT code, r²SCAN DFPT Γ-point phonons, permittivity and Born charges with their ground state (6 atoms, 243 k-points, further k-points of its own for the field's response): 12 s on 16 vCPUs (Intel Xeon).", "pydefect, finite-size charge corrections, 50 runs: 2 to 3 s each on 4 vCPUs, summing to 1.8 min.", "Its runs, timed or not, include those on the perfect crystal, and the semilocal search for the defect's structures."]}}